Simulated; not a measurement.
{"formula": "MgZnSe2", "space_group": "I-42d", "property": "surface energy and band edges", "of": {"face": "(1 0 1)", "termination": "half a plane of Se, with Zn at 0.65 Å beneath it as cut"}, "method": {"name": "r²SCAN+rVV10 on a slab, with HSE06 for the band edges that are marked so", "program": "dft", "known_error": "In our tests on ten faces, ionisation energies were on average 0.4 eV off in HSE06 and 0.8 in r²SCAN, and up to 1.1 and 1.7 too low (MgO), and seven faces' affinities 0.3 and 0.4 eV off on average, and up to 0.9 and 1.2; the surface energy is untested."}, "notes": ["The band edges are the crystal's own, and leave out the face's states in the gap.", "The cut leaves half of one plane on each side, and a face that ends in a whole plane can have very different values.", "The cut breaks 8.0 Zn–Se (2.45 Å) and 2.7 Mg–Se (2.56 Å) bonds per nm², for the two new faces together.", "The slab is bare and stoichiometric. A learned potential (PET-OMat) chose its cut and starting positions, from which r²SCAN+rVV10 relaxed it, with its middle held. A reconstruction may have been missed.", "The remaining notes are on the crystal's structure and ground state.", "The gap in r²SCAN+rVV10 is typically 20 to 30% too narrow, by our tests."], "caution": "Some of these results are doubtful; see the notes after them.", "values": {"surface_energy_J_per_m2": 0.9, "ionisation_energy_eV": 6.99, "electron_affinity_eV": 4.41, "ionisation_energy_hse06_eV": 7.34, "electron_affinity_hse06_eV": 4.28, "gap_at_face_eV": 1.23, "filled_surface_states_above_valence_top_eV": 1.35, "tensile_surface_stress_averaged_over_directions_N_per_m": 0.1, "outer_atoms_move_out_from_slab_middle_A": {"Se": 0.1}}, "structure": {"cell": {"a": 5.8, "c": 11.514}, "sites": [["Mg", "4a", 0, 0, 0], ["Zn", "4b", 0, 0, 0.5], ["Se", "8d", 0.2657, 0.25, 0.125]], "relaxed_in": "r²SCAN+rVV10", "starting_structure": "a calculated one from the Alexandria database", "slab": {"atoms": 64, "thickness_A": 20.7, "surface_cell": {"a": 5.8, "b": 12.89, "gamma": 90.0}}}, "ground_state": {"method": "r²SCAN+rVV10", "program": "dft", "energy_above_hull_meV_per_atom": 25, "magnetic_order": "none"}, "notes_on_the_results": {"notes": ["Relaxing moves Zn atoms by up to 1.1 Å, so the values are of a face that has rearranged, and may no longer end as it was cut.", "Another cut of this face gives 0.76 J/m²."]}, "run_times": {"this_property": ["The learned potential PET-OMat, first guess at the structure, which DFT may not use (8 atoms): 11 s on 4 vCPUs (AMD EPYC).", "The learned potential PET-OMat, screening and relaxations of candidate slabs, 3 runs (at most 128 atoms): from 26 s (1 face) to 4.8 min (13 faces) on 16 vCPUs, summing to 7.1 min.", "r²SCAN+rVV10 relaxation in a fixed cell, 8 runs (cell with vacuum): from 22 s (24 atoms, 9 k-points, 3 steps) to 2.2 min (64 atoms, 6 k-points, 9 steps) on 16 vCPUs (AMD EPYC), summing to 9.1 min.", "r²SCAN+rVV10 single point, 5 runs: from 7 s (8 atoms, 54 k-points) to 55 s (24 atoms, 9 k-points, cell with vacuum) on 4 vCPUs (AMD EPYC), summing to 2.0 min.", "r²SCAN+rVV10 single point, 10 runs (cell with vacuum): from 18 s (40 atoms, 3 k-points) to 67 s (64 atoms, 8 k-points) on 16 vCPUs (AMD EPYC), summing to 7.0 min.", "r²SCAN+rVV10 single point with band energies, 4 runs (cell with vacuum): from 64 s (40 atoms, 9 k-points, bands at 20 k-points) to 3.4 min (64 atoms, 8 k-points, bands at 18 k-points) on 16 vCPUs (AMD EPYC), summing to 9.7 min.", "r²SCAN+rVV10 single point with band energies, 2 runs (8 atoms, bands at 1 k-point): 8 s (75 k-points) and 9 s (32 k-points) on 4 vCPUs (AMD EPYC).", "HSE06 single point (8 atoms, 75 k-points): 13 s on 16 vCPUs (AMD EPYC).", "HSE06 single point, 4 runs (cell with vacuum): from 4.3 min (24 atoms, 4 k-points) to 92 min (48 atoms, 3 k-points) on 16 vCPUs (AMD EPYC), summing to 3.5 h.", "Together these used 65 vCPU-hours.", "These runs were for 4 cuts of its faces together."]}}